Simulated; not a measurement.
{"film": "amorphous In–Ga–Zn oxide (In:Ga:Zn = 4:2:3)", "defect": "an oxygen vacancy", "method": "Plane-wave PAW DFT in VASP 6.6.1, with the potentials In_d, Ga_d_GW, Zn, O and H, at 450 eV, in a periodic amorphous cell of about 72 metal atoms, made self-consistent at the one k-point (¼, ¼, ¼). Each run begins with a rough one in PBEsol, which in a charged cell gives a BRMIX warning, as it starts from neutral atoms. Every run is a single point at a structure that r²SCAN relaxed in our DFT code, in a cell that a learned potential had quenched. A defect's structure is a minimum from a search about one site. It needn't be the lowest there, nor its charge the stable one. The cell has one defect for about 100 O, and a uniform background cancels any charge. Its O are matched to the perfect film's by the least movement, which also names any vacant site, and a distance from the defect is from the nearest of that site and its H. r²SCAN and LAK are meta-GGAs, and HSE06 is a screened hybrid. A shift is a core electron's binding energy, as XPS sees it, less its element's mean in the perfect cell. An initial-state shift has no hole, and is that of the depth of r²SCAN's 1s level, for the metals too. A shift with the hole comes from the cost in total energy of taking an electron from one atom's O 1s, In 3d, Ga 2p or Zn 2p shell and out of the cell, while the valence electrons relax, without spin, and the atoms and the other core electrons are held. That cost less the 1s level's depth is set against its mean over eight O, or two atoms of that metal, drawn at random from the perfect cell, and the difference is added to the initial-state shift. A defect's cell is aligned with the perfect one on the levels of the half of the atoms that lie furthest from the defect. The atoms described are any hydroxyl's O, the nearest metal to any H on metal and, where electrons are trapped, the nearby metal or pair of metals whose spheres gain most s electrons in r²SCAN. Beside an H, those must also match the metals that hold the electrons in our DFT code. If that leaves no O or no metal, the most changed one is added, which is that within 4 Å whose 1s level the defect moves most, up or down. In, Ga and Zn count as bonded to O within 2.65, 2.35 and 2.5 Å, and to H within 2.45, 2.2 and 2.25, and H to O within 1.3.", "film's_making": "The film is modelled by 6 cubic, periodic and stoichiometric cells of 168 atoms, with no surface and no hydrogen of their own. A learned potential cooled each from a melt, at 10 K/ps from 1,900 to 700 K, at no pressure. 2 more of this film's cells were dropped for beginning to crystallise. r²SCAN relaxed the cells to zero pressure, though a cube keeps a shear stress of about 1 GPa, and aged them: it put a vacancy (neutral, and +2) or a proton at each O, or a hydride beside each metal atom, relaxed, undid that and relaxed again, and kept any form that was over 0.04 eV lower with no O–O or metal–metal bond. A wider search can still find lower ones. A sputtered or ALD film isn't made so, and its structure may differ.", "known_errors": "An initial-state shift can have the wrong sign beside a defect: in our first 450 or so defects, r²SCAN's hole added 0.4 to 1.0 eV at a hydroxyl, and took 0.3 to 1.0 eV from a metal with trapped electrons, 0.2 ± 0.1 from a hydride's metal and 0.1 ± 0.2 from an O beside a vacancy. Beside a charged defect that was alone, with no free carriers, the shifts would be roughly 0.2 eV higher for each positive charge and lower for each negative one, which can be 100% of them, and that isn't added. The few drawn atoms leave the zero of the shifts with a hole unsure by about 0.04 eV, or 8% of a shift of 0.5 eV. In five defects' cells, a cutoff of 600 eV or four k-points moved r²SCAN's shifts by at most 0.01 eV, or 2% of their mean size. Between gases, such shifts were within about 5% of those of PySCF with all electrons, though each metal had only two or three gases. No larger cell was tried, and no second code has repeated a film.", "lab_check": "Against hydroxyls' measured O 1s shifts in eight crystalline hydroxides and oxyhydroxides, r²SCAN's were 14% (0.16 eV) off on average, mostly too small, which passes our bar of 25%. LAK's and HSE06's were 12% off. In amorphous InGaZnO₄, ZnGa₂O₄ and ZnAl₂O₄, seven separations of O 1s from a metal's line, less the same in that metal's own oxide, were 92% (0.23 eV) off in r²SCAN, which misses that bar, though the sources themselves scatter by 0.1 to 0.3 eV. The shifts of metal–metal bonds in GaSe and InSe had the right sign and were 33% too small, but are too few for a test. No shift at a vacancy or a hydride was checked.", "series": "XPS shifts: oxygen vacancies in amorphous In–Ga–Zn oxide (In:Ga:Zn = 4:2:3)", "cell": {"name": "cell 4, site 166", "atoms_with_no_defect": "In32 Ga16 Zn24 O96", "side_Å": 12.96, "film's_density_g/cm³": 6.04}, "charge": "0", "metals_about_the_vacant_site_in_the_perfect_film": "In2GaZn", "atoms_within_4_Å_of_the_defect_or_described_below,_by_their_numbers_in_this_cell,_xyz_in_Å": "the vacant site: 0.00 0.00 0.00; In 16: -1.45 0.41 0.72; Zn 55: 1.51 -0.69 0.87; In 26: 0.88 2.28 -0.47; O 85: -2.14 0.12 -1.33; O 74: 2.45 0.92 0.01; Ga 35: -1.27 -1.37 -1.84; O 78: 0.57 -0.54 2.68; O 140: -1.30 2.57 -0.25; O 152: 0.36 -1.39 -2.57; O 101: 1.27 -2.66 0.37; O 126: 0.14 1.92 -2.53; O 96: -1.50 -2.75 -0.60; O 90: 1.05 2.49 1.74; O 79: -1.90 1.43 2.49; Zn 68: -0.42 -3.28 1.03; O 95: -3.02 -0.89 1.56; In 9: 0.00 1.53 3.32; Zn 62: 2.84 1.69 1.84; In 29: 0.57 0.23 -3.82; O 123: 3.21 -1.23 1.89", "about_this_form": ["In r²SCAN this form's highest filled level lies over the conduction edge or within 0.3 eV of it, so in a larger cell the band may take its electrons."], "atoms": [{"line": "O 1s of atom 74", "is": "the most changed O within 4 Å", "neighbours_(and_how_many_O_each_metal_has)": "Zn at 2.02 Å (4 O), Zn at 2.05 Å (4 O), Zn at 2.11 Å (4 O), In at 2.13 Å (5 O)", "from_the_defect_Å": 2.62, "in_the_perfect_film": "Zn at 1.98 Å (4 O), Zn at 2.00 Å (4 O), In at 2.13 Å (6 O), Zn at 2.16 Å (5 O)", "moved_from_there_Å": 0.15, "initial-state_shift_in_r²SCAN_eV": 0.07, "of_which_the_change_from_the_perfect_film_eV": 0.35, "shift_with_the_hole_eV": {"r²SCAN": -0.45, "LAK": -0.54, "HSE06": -0.54}}, {"line": "In 3d of atom 16", "is": "a metal with a share of the trapped electrons", "neighbours": "O at 2.10, 2.18, 2.21 and 2.37 Å; nearest metal Ga at 3.13 Å", "from_the_defect_Å": 1.67, "in_the_perfect_film": "O at 2.03, 2.10, 2.15, 2.15 and 2.19 Å; nearest metal Ga at 2.91 Å", "moved_from_there_Å": 0.54, "s_electrons_gained_in_r²SCAN": 0.12, "initial-state_shift_in_r²SCAN_eV": 0.17, "of_which_the_change_from_the_perfect_film_eV": 0.12, "shift_with_the_hole_eV": {"r²SCAN": -0.87, "LAK": -0.91, "HSE06": -1.06}}], "other_atoms_within_4_Å": {"columns": "the atom (and its neighbours), its distance from the defect in Å, its initial-state shift in r²SCAN, and the change in that from the perfect film, in eV", "rows": ["Zn 55 (4 O, was 5 O) 1.87 0.31 0.56", "In 26 (5 O, was 6 O) 2.49 0.49 0.12", "O 85 (InGaZn) 2.52 -0.06 0.26", "Ga 35 (4 O) 2.62 -0.15 0.21", "O 78 (InGaZn) 2.79 -0.07 0.20", "O 140 (In3Ga) 2.89 0.20 -0.18", "O 152 (InGa) 2.94 -0.46 0.09", "O 101 (In2Zn2) 2.97 0.29 0.14", "O 126 (In4) 3.18 0.30 -0.05", "O 96 (In2GaZn) 3.19 0.34 0.09", "O 90 (In2Zn2) 3.21 0.07 -0.04", "O 79 (In3) 3.45 -0.66 -0.29", "Zn 68 (4 O) 3.46 0.39 0.03", "O 95 (In2GaZn) 3.52 0.15 -0.11", "In 9 (5 O) 3.65 -0.02 -0.04", "Zn 62 (4 O) 3.79 0.09 0.07", "In 29 (5 O) 3.87 -0.07 0.03", "O 123 (InGaZn) 3.92 -0.07 -0.02"]}, "initial-state_shifts_in_r²SCAN_of_the_cell's_95_O": {"mean_change_from_the_perfect_film_of_the_12_within_4_Å_eV": 0.04, "greatest_eV": {"here": 0.91, "at_the_same_sites_in_the_perfect_film": 0.89}, "number_over_+0.8_eV": {"here": 2, "at_the_same_sites_in_the_perfect_film": 2}}, "mean_seconds_for_one_hole_on_16_vCPUs,_with_the_last_two_starting_from_r²SCAN's_orbitals": {"the start in PBEsol": 174, "r²SCAN": 326, "LAK": 402, "HSE06": 2051}, "run_times": ["r²SCAN ground state, with core levels and field gradients, in VASP, 2 runs (167 to 168 atoms): 431 to 445 s each on 16 vCPUs (AMD EPYC).", "single points with a core hole in r²SCAN, then LAK, then HSE06, in VASP, 2 runs (167 atoms): 2,275 to 3,634 s each on 16 vCPUs (Intel Xeon).", "LAK ground state, with core levels and field gradients, in VASP (167 atoms): 807 s on 16 vCPUs (Intel Xeon).", "HSE06 ground state, with core levels and field gradients, in VASP (167 atoms): 3,923 s on 16 vCPUs (Intel Xeon)."]}